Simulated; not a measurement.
{"formula": "CsLi2I3", "space_group": "P-4m2", "property": "band gap", "method": {"name": "HSE06, without phonons or spin–orbit coupling, but for the values that name the coupling", "program": "dft"}, "notes": ["The change that spin–orbit coupling makes to the gap is from HSE06 made self-consistent with it."], "structure": {"cell": {"a": 4.529, "c": 10.781}, "sites": [["Cs", "1a", 0, 0, 0], ["Li", "2g", 0, 0.5, 0.356], ["I", "1d", 0, 0, 0.5], ["I", "2f", 0.5, 0.5, 0.2058]], "relaxed_in": "r²SCAN+rVV10", "starting_structure": "a calculated one from the Materials Project"}, "values": {"band_gap_eV": 5.15, "gap_type": "direct", "valence_top_at": "Γ", "conduction_bottom_at": "Γ", "least_direct_gap_eV": 5.15, "band_gap_with_spin_orbit_eV": 4.82, "least_direct_gap_with_spin_orbit_eV": 4.82}, "ground_state": {"method": "r²SCAN+rVV10", "program": "dft", "energy_above_hull_meV_per_atom": 5, "band_gap_eV": 4.67, "band_gap_with_spin_orbit_eV": 4.38, "magnetic_order": "none"}, "notes_on_the_results": {"on_the_method": {"known_error": "In our tests on ten ionic halides to which it gave 4 to 6 eV, HSE06 was 1.1 to 2.6 eV narrower than the measured band gap."}}, "run_times": {"this_property": ["HSE06 single point with band energies, 2 runs (6 atoms, bands at 1 k-point): 11 s (32 k-points) and 13 s (16 k-points) on 16 vCPUs (Intel Xeon).", "HSE06+SOC single point with band energies (6 atoms, 16 k-points, bands at 1 k-point): 44 s on 16 vCPUs (Intel Xeon).", "Together these used 18 vCPU-minutes."]}}